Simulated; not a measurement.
{"formula": "Sc9Zr4In11", "space_group": "Cmmm", "property": "orbital make-up of the electronic states", "method": {"name": "r²SCAN, with Löwdin's projections of the states", "program": "our DFT code", "known_error": "In our tests on 61 crystals, our DFT code and VASP agreed within 0.05 eV on a centre and 1 point on a share nine times in ten, but another choice of orbitals often changes a share by 10 to 60% of itself, and typically moves a centre by 0.1 eV, or by 0.3 for an early metal's d and 0.7 for a metal's p."}, "notes": ["Our DFT code projects the states on free atoms' orbitals, made orthogonal by Löwdin's method, and our own script averages over energy, so counts and shares are approximate.", "A shell's centre is the mean energy of the middle 80% of its filled states, over all its element's atoms, and its marks are the means around their 10% and 90% points. Its count includes its share of the bonds, so a formally empty shell has one too.", "Energies are from the Fermi level, and states are counted down to −17 eV. A shell may have gaps between its marks, so its centre is a mean and needn't be a level. Weight in a distant band can pull a mark far out, and the centre too.", "Densities of states are of both spins, and are converged to about 5%, except beside narrow peaks and in dips. Those at the Fermi level are averaged over about 0.1 eV, so beside a steep edge they take in its tail.", "The rest of the states lies in shells that aren't named, such as most elements' outer s, or in no orbital, as between the atoms. Most metals' empty p shells aren't projected on, so their neighbours' counts and shares take in part of that weight.", "The d shell of Sc is wide enough to take in part of the neighbours' states, so its weight in the filled states and at the Fermi level can be too high.", "These states are calculated without spin–orbit coupling, which would split In 5p.", "The remaining notes are on the crystal's structure and ground state.", "r²SCAN can give a metal moments that are too large, or that the real one lacks, and can choose the wrong order."], "caution": "The crystal's structure or ground state is in some doubt; see the notes after the results.", "structure": {"cell": {"a": 18.07, "b": 18.895, "c": 3.152}, "sites": [["Sc", "2a", 0, 0, 0], ["Sc", "8p", 0.1188, 0.4124, 0], ["Sc", "8p", 0.1234, 0.2426, 0], ["Zr", "8p", 0.141, 0.0817, 0], ["In", "2c", 0.5, 0, 0.5], ["In", "4h", 0.2638, 0, 0.5], ["In", "4j", 0, 0.146, 0.5], ["In", "4j", 0, 0.3245, 0.5], ["In", "8q", 0.2431, 0.331, 0.5]], "relaxed_in": "r²SCAN", "starting_structure": "a calculated one from the Alexandria database"}, "values": {"filled_shells": {"Sc 3d": {"electrons_per_atom": 1.9, "centre_eV": -1.42, "lower_mark_eV": -4.4, "upper_mark_eV": -0.3}, "Zr 4d": {"electrons_per_atom": 3.1, "centre_eV": -1.58, "lower_mark_eV": -4.1, "upper_mark_eV": -0.4}, "In 5s": {"electrons_per_atom": 1.1, "centre_eV": -6.02, "lower_mark_eV": -8.1, "upper_mark_eV": -2.9}, "In 5p": {"electrons_per_atom": 2.4, "centre_eV": -2.63, "lower_mark_eV": -6.3, "upper_mark_eV": -0.8}}, "states_at_the_fermi_level_per_eV_per_atom": 0.48, "mean_states_per_eV_per_atom_in_ranges_from_the_fermi_level": {"−1.5 to 0 eV": 0.69, "−0.3 to 0 eV": 0.47, "0 to 0.3 eV": 0.63, "0 to 1.5 eV": 0.75}, "shares_at_the_fermi_level_percent": {"Sc 3d": 50, "Zr 4d": 28, "In 5p": 15, "In 5s": 1, "the rest": 6}, "states_at_the_fermi_level_per_eV_per_atom_of_its_element": {"Sc 3d": 0.64, "Zr 4d": 0.8, "In 5s": 0.012, "In 5p": 0.16}}, "ground_state": {"method": "r²SCAN", "program": "our DFT code", "energy_above_hull_meV_per_atom": 68, "magnetic_order": "antiferromagnetic", "kind_of_order_is_decided_in_this_method": false}, "notes_on_the_results": {"notes": ["Within 1.5 eV of the Fermi level the density of states, per eV and atom and averaged over about 0.1 eV, is highest (0.93) at +0.90 eV. Within 1.5 eV of the Fermi level it is lowest (0.46) at −0.05 eV.", "The remaining notes are on the crystal's structure and ground state.", "The magnetic order is undecided, since the lowest states are too close to rank with confidence."]}, "run_times": {"this_property": ["Our DFT code, r²SCAN single point with density of states, with its SCF unconverged (48 atoms, 99 k-points, 315-point k-mesh for the density of states, spin-polarised): 42 min on 16 vCPUs (Intel Xeon).", "Our DFT code, r²SCAN single point with density of states (48 atoms, 99 k-points, 315-point k-mesh for the density of states, spin-polarised): 26 min on 32 vCPUs (AMD EPYC).", "Together these used 25 vCPU-hours."]}}